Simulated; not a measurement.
{"formula": "PrPt", "space_group": "Pnma", "property": "relaxed structure and ground state", "method": {"name": "PBE+D3", "program": "our DFT code", "in_general": "The crystal is relaxed with density functional theory in our DFT code, a plane-wave PAW code, using PBE+D3, with spin. That is PBE, a GGA functional, with the D3(BJ) correction for dispersion forces. DFT starts from a learned potential's guess (PET-MAD or PET-OMat) where that lies near the starting structure, and from the starting structure too where the guess goes far. A few collinear magnetic orders are tried wherever a moment survives, and the relaxation keeps the starting symmetry unless such an order lowers it. All this is at 0 K, for perfectly ordered crystals, without zero-point energy, spin–orbit coupling or a Hubbard U.", "caveats": ["Holding 4f in the core can leave false steps in formation energy against La and Lu, which keep it in the valence. We haven't measured them in PBE+D3. A frozen 4f shell overstates the lanthanides' contraction. In our r²SCAN tests against measured cells, insulators' volumes were typically 2% too large with Pr or Nd and 1 to 2% too small with Dy to Tm, against 0.5% too large with Y, La or Lu.", "Our PAW files hold the 4f electrons of Pr in the core, as those of a trivalent ion, so its 4f moments and levels are left out unless a method treats that shell by name."]}, "notes": ["Pr is calculated as trivalent, with its 4f electrons held in the core, so their moment and levels are left out. Its PAW file is pslibrary's, regenerated by Quantum ESPRESSO 7.5's atomic code with an added f projector that was set by agreement with VASP.", "Holding 4f in the core can leave false steps in formation energy against La and Lu, which keep it in the valence. We haven't measured them in PBE+D3. A frozen 4f shell overstates the lanthanides' contraction. In our r²SCAN tests against measured cells, insulators' volumes were typically 2% too large with Pr or Nd and 1 to 2% too small with Dy to Tm, against 0.5% too large with Y, La or Lu."], "values": {"volume_Å3_per_atom": 24.06, "density_g_per_cm3": 11.59, "formation_energy_eV_per_atom": -1.038, "band_gap_eV": 0.0, "magnetic_order_without_4f_moments": "none"}, "structure": {"cell": {"a": 7.322, "b": 4.591, "c": 5.726}, "sites": [["Pr", "4c", 0.1819, 0.25, 0.1393], ["Pt", "4c", 0.044, 0.25, 0.653]], "relaxed_in": "PBE+D3", "starting_structure": "a calculated one from the Materials Project", "before_relaxation": {"space_group": "Pnma", "cell": {"a": 7.418, "b": 4.619, "c": 5.744}, "sites": [["Pr", "4c", 0.1831, 0.25, 0.1381], ["Pt", "4c", 0.0444, 0.25, 0.6525]]}}, "notes_on_the_results": {"notes": ["Relaxed PrPt: space group Pnma, 8 atoms in the primitive cell, 24.06 Å³ per atom, 11.59 g/cm³", "Neighbours: Pr has 7 Pt at 2.96 to 3.13 Å and 8 Pr (4 at 3.80, 2 at 3.86 and 2 at 3.87 Å). Pt has 2 Pt at 2.96 Å and 7 Pr at 2.96 to 3.13 Å.", "Formation energy: −1.038 eV per atom, from double hcp Pr (space group P6_3/mmc) and fcc Pt (space group Fm-3m).", "Magnetism: no moments. No lower state came from starting with parallel spins. Pr's 4f moment is left out, since its 4f electrons are held in the core.", "Band gap (PBE+D3): none, so it is a metal. The density of states at the Fermi level, averaged over about 0.1 eV, is 0.55 per eV per atom."]}, "run_times": {"this_calculation": ["Our DFT code, PBE+D3 single point, 5 runs (8 atoms): from 4 s (180 k-points, light settings) to 14 s (180 k-points, spin-polarised, light settings) on 4 vCPUs (AMD EPYC), summing to 41 s.", "Our DFT code, PBE+D3 relaxation (8 atoms, 200 k-points, 6 steps): 29 s on 4 vCPUs (AMD EPYC).", "Our DFT code, PBE+D3 relaxation (8 atoms, 480 k-points, 5 steps): 15 s on 16 vCPUs (AMD EPYC).", "Our DFT code, PBE+D3 single point with band energies (8 atoms, 240 k-points, bands at 222 k-points): 6 s on 16 vCPUs (AMD EPYC).", "s-dftd3, D3 dispersion energies at several volumes (8 atoms): 1 s on 4 vCPUs (AMD EPYC).", "Together these used 10 vCPU-minutes."]}}